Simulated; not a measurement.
{"series": "H that leaves one passivated site, to end in a nearby bond (at H114, a dangling bond on Si, backed by two Si and one O) in a stack of HfO₂/SiO₂ on Si(001), by the charge", "what_changes": "the charge", "about": "These values are gathered from the members' own records, and the series may have further members that aren't given here. A pair of members is compared in the methods that have both. The methods disagree on it if two put it in opposite orders, each by more than any stated margin, and it's otherwise too close to tell if one is within that margin. Signs are counted likewise. A percentage is null where the mean size is within the margin. Agreement between methods doesn't show that they're right.", "quantities": [{"quantity": "the reverse barrier, in eV", "methods_and_checks": [{"for": ["no added charge"], "about": "Plane-wave PAW DFT, with waves that fade out about a cutoff of 510 eV and end at 561, the one k-point (¼, ¼, ¼) and 0.01 eV of Gaussian smearing. A learned potential proposed each route, and r²SCAN and HSE06 each relaxed its ends and its elastic band, unless a member's note says otherwise. The other hybrids are single points on HSE06's path, and the other functionals on r²SCAN's. Each member has its own lowest route, so the partner atoms can differ, as well as what the series changes. A route has a start and an end. Each is this route's own local minimum, with the reactants or the products side by side, and their lowest form can lie well under it. Against 10 measured activation energies of H₂'s reaction with dangling bonds and of the H's loss, with zero-point terms, HSE06 was 0.35 eV off on average (16% of their size). That missed our marks, but beat predicting no change between like cases. The others' mean misses were: HISS 0.36 eV (17%), r²SCAN 0.39 eV (18%). At the Si and Ge of a channel, its barriers counted from H₂ in the gas were on average 0.33 eV too low (21%), and its energies to free an H atom 0.48 eV too high (18%). Some of the measured barriers count from H₂ dissolved in the oxide, which could move that first error by 0.1 eV (6%) either way. Those are all in Si, SiGe, SiC or SiO₂, and no other material's, passivant's or step's energy was checked."}, {"for": ["+1"], "about": "Plane-wave PAW DFT, with waves that fade out about a cutoff of 510 eV and end at 561, the one k-point (¼, ¼, ¼) and 0.01 eV of Gaussian smearing. A learned potential proposed each route, and r²SCAN and HSE06 each relaxed its ends and its elastic band, unless a member's note says otherwise. The other hybrids are single points on HSE06's path, and the other functionals on r²SCAN's. Each member has its own lowest route, so the partner atoms can differ, as well as what the series changes. A route has a start and an end. Each is this route's own local minimum, with the reactants or the products side by side, and their lowest form can lie well under it. Against 10 measured activation energies of H₂'s reaction with dangling bonds and of the H's loss, with zero-point terms, HSE06 was 0.35 eV off on average (16% of their size). That missed our marks, but beat predicting no change between like cases. The others' mean misses were: HISS 0.36 eV (17%), r²SCAN 0.39 eV (18%). At the Si and Ge of a channel, its barriers counted from H₂ in the gas were on average 0.33 eV too low (21%), and its energies to free an H atom 0.48 eV too high (18%). Some of the measured barriers count from H₂ dissolved in the oxide, which could move that first error by 0.1 eV (6%) either way. Those are all in Si, SiGe, SiC or SiO₂, and no other material's, passivant's or step's energy was checked. For HfO₂/SiO₂ on Si(001), the HSE06 barrier for holes from Si into amorphous SiO₂, as a mean over its interfaces, is 0.61 eV (14%) under the median of 4 laboratories' measurements. For HfO₂/SiO₂ on Si(001), the HSE06 barrier for holes from amorphous HfO₂ into amorphous SiO₂, as a mean over its interfaces, is 0.54 eV (53%) under the median of 2 laboratories' measurements. For HfO₂/SiO₂ on Si(001), the HSE06 barrier for electrons from the valence edge of Si into amorphous SiO₂, as a mean over its interfaces, is 0.63 eV (15%) under the median of 2 laboratories' measurements. "}], "members": [{"member": "no added charge", "note": "It breaks Si1–Si10 and Si4–H290. It forms Si1–H290. In HSE06 and r²SCAN H290 ends on Si1 alone, and not midway in a bond.", "HSE06": 0.96, "HISS": 1.07, "r²SCAN": 0.98, "RPBE": 0.76}, {"member": "+1", "note": "It breaks Si1–Si10 and Si4–H290. It forms Si1–H290 and Si10–H290.", "HSE06": 0.9, "HISS": 1.04, "r²SCAN": 0.87}], "agreement": {"margin": 0.05, "all methods": {"on_each_member's_sign": {"agree": 2, "disagree": 0}, "on_each_pair's_order": {"agree": 0, "disagree": 0, "too_close_to_tell": 1}}, "HISS against HSE06": {"on_each_member's_sign": {"agree": 2, "disagree": 0}, "on_each_pair's_order": {"agree": 0, "disagree": 0, "too_close_to_tell": 1}, "mean_difference": 0.125, "mean_absolute_difference_as_percent_of_the_mean_size": 13.4, "mean_absolute_difference_in_changes_between_members_as_percent_of_their_mean_size": 50.0}, "r²SCAN against HSE06": {"on_each_member's_sign": {"agree": 2, "disagree": 0}, "on_each_pair's_order": {"agree": 1, "disagree": 0}, "mean_difference": -0.005, "mean_absolute_difference_as_percent_of_the_mean_size": 2.7, "mean_absolute_difference_in_changes_between_members_as_percent_of_their_mean_size": 83.3}}}, {"quantity": "the top's height over the separated reactants, with the site neutral, any molecule in the gas and any carrier at the band edge of Si, in eV", "methods_and_checks": [{"for": ["no added charge"], "about": "Plane-wave PAW DFT, with waves that fade out about a cutoff of 510 eV and end at 561, the one k-point (¼, ¼, ¼) and 0.01 eV of Gaussian smearing. A learned potential proposed each route, and r²SCAN and HSE06 each relaxed its ends and its elastic band, unless a member's note says otherwise. The other hybrids are single points on HSE06's path, and the other functionals on r²SCAN's. Each member has its own lowest route, so the partner atoms can differ, as well as what the series changes. A route has a start and an end. Each is this route's own local minimum, with the reactants or the products side by side, and their lowest form can lie well under it. Against 10 measured activation energies of H₂'s reaction with dangling bonds and of the H's loss, with zero-point terms, HSE06 was 0.35 eV off on average (16% of their size). That missed our marks, but beat predicting no change between like cases. The others' mean misses were: HISS 0.36 eV (17%), r²SCAN 0.39 eV (18%). At the Si and Ge of a channel, its barriers counted from H₂ in the gas were on average 0.33 eV too low (21%), and its energies to free an H atom 0.48 eV too high (18%). Some of the measured barriers count from H₂ dissolved in the oxide, which could move that first error by 0.1 eV (6%) either way. Those are all in Si, SiGe, SiC or SiO₂, and no other material's, passivant's or step's energy was checked."}, {"for": ["+1"], "about": "Plane-wave PAW DFT, with waves that fade out about a cutoff of 510 eV and end at 561, the one k-point (¼, ¼, ¼) and 0.01 eV of Gaussian smearing. A learned potential proposed each route, and r²SCAN and HSE06 each relaxed its ends and its elastic band, unless a member's note says otherwise. The other hybrids are single points on HSE06's path, and the other functionals on r²SCAN's. Each member has its own lowest route, so the partner atoms can differ, as well as what the series changes. A route has a start and an end. Each is this route's own local minimum, with the reactants or the products side by side, and their lowest form can lie well under it. Against 10 measured activation energies of H₂'s reaction with dangling bonds and of the H's loss, with zero-point terms, HSE06 was 0.35 eV off on average (16% of their size). That missed our marks, but beat predicting no change between like cases. The others' mean misses were: HISS 0.36 eV (17%), r²SCAN 0.39 eV (18%). At the Si and Ge of a channel, its barriers counted from H₂ in the gas were on average 0.33 eV too low (21%), and its energies to free an H atom 0.48 eV too high (18%). Some of the measured barriers count from H₂ dissolved in the oxide, which could move that first error by 0.1 eV (6%) either way. Those are all in Si, SiGe, SiC or SiO₂, and no other material's, passivant's or step's energy was checked. For HfO₂/SiO₂ on Si(001), the HSE06 barrier for holes from Si into amorphous SiO₂, as a mean over its interfaces, is 0.61 eV (14%) under the median of 4 laboratories' measurements. For HfO₂/SiO₂ on Si(001), the HSE06 barrier for holes from amorphous HfO₂ into amorphous SiO₂, as a mean over its interfaces, is 0.54 eV (53%) under the median of 2 laboratories' measurements. For HfO₂/SiO₂ on Si(001), the HSE06 barrier for electrons from the valence edge of Si into amorphous SiO₂, as a mean over its interfaces, is 0.63 eV (15%) under the median of 2 laboratories' measurements. "}], "members": [{"member": "no added charge", "note": "It breaks Si1–Si10 and Si4–H290. It forms Si1–H290. In HSE06 and r²SCAN H290 ends on Si1 alone, and not midway in a bond.", "HSE06": 2.85, "HISS": 3.13, "r²SCAN": 2.77, "RPBE": 2.56}, {"member": "+1", "note": "It breaks Si1–Si10 and Si4–H290. It forms Si1–H290 and Si10–H290.", "HSE06": 2.53, "HISS": 2.55, "r²SCAN": 2.63}], "agreement": {"margin": 0.05, "all methods": {"on_each_member's_sign": {"agree": 2, "disagree": 0}, "on_each_pair's_order": {"agree": 1, "disagree": 0}}, "HISS against HSE06": {"on_each_member's_sign": {"agree": 2, "disagree": 0}, "on_each_pair's_order": {"agree": 1, "disagree": 0}, "mean_difference": 0.15, "mean_absolute_difference_as_percent_of_the_mean_size": 5.6, "mean_absolute_difference_in_changes_between_members_as_percent_of_their_mean_size": 81.2}, "r²SCAN against HSE06": {"on_each_member's_sign": {"agree": 2, "disagree": 0}, "on_each_pair's_order": {"agree": 1, "disagree": 0}, "mean_difference": 0.01, "mean_absolute_difference_as_percent_of_the_mean_size": 3.3, "mean_absolute_difference_in_changes_between_members_as_percent_of_their_mean_size": 56.2}}}]}